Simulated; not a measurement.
{"property": "capture of carriers at a defect's level", "host": "wurtzite ZnO", "formula": "ZnO", "space_group": "P6_3mc", "defect": "S on a site of O next to a vacancy of Zn", "symbol": "S_O–v_Zn", "level": "(-1/-2)", "series": ["Capture at the levels of S_O–v_Zn in wurtzite ZnO", "Capture at the (-1/-2) level of S_O in wurtzite ZnO, alone and with a neighbouring defect", "Capture at the (-1/-2) level of v_Zn in wurtzite ZnO, alone and with a neighbouring defect"], "method": "Every value is calculated by DFT, and not measured, in our plane-wave PAW DFT code. Each is under its method's name: the screened hybrid HSE06; DD-r²SCAN, which is r²SCAN with a share of 1/ε∞ = 0.229 of unscreened exact exchange; the middle-range hybrid HISS; or plain r²SCAN, whose gap is too narrow. The cell has 140 sites, on r²SCAN's lattice, with one mean-value k-point and smooth cutoffs centred on 510 eV (HSE06 and HISS) and 540 eV (DD-r²SCAN and r²SCAN). Each charge's start came from a search of many sites, shapes and spins in r²SCAN and HSE06, on an earlier build. HSE06 relaxed those starts. To find two states that a downhill path joins, one charge's structure is then given the other charge and relaxed. Each method relaxed both states at those spins, and followed each along the line through the minima, with closed shells kept unpolarised. Lower electronic states were searched for at both minima's structures, and not at the other points. The points take a looser SCF tolerance than the default, which moved a test's energy by under 0.2 meV. Where the carrier leaves its orbital on the defect, the difference of the two curves is extended as a straight line. Levels have Kumagai and Oba's correction (Phys. Rev. B 89, 195205), and count from that method's own band edges. The ions beyond the cell are added, as a second vibration that a point charge displaces, to the relaxation energies, Huang–Rhys factors, light, barriers and cross-sections. Cross-sections follow Alkauskas, Yan and Van de Walle (Phys. Rev. B 90, 075202), on each method's anharmonic curves. All take HSE06's electron–phonon coupling with the bands within 26 meV of the edge, uncorrected for the cell's charge, and a point charge's Sommerfeld factor at HSE06's harmonic mean mass. That analysis is by our own code. There is no spin–orbit coupling, dispersion term, vibrational entropy or narrowing of the gap by vibrations.", "lab_check": {"result": "This kind missed most of the marks that were set before it was compared with measurements. Only its levels passed. The figures are HSE06's, mostly for Si, Ge and GaN, and no gate oxide or silicon nitride was checked.", "levels": "Passed in HSE06 and DD-r²SCAN, and missed in the other two. 55 of 57 were found, and missed by 0.13 eV on average (10% of the gap), and by up to 0.67. DD-r²SCAN's missed by 0.13, HISS's by 0.18 and r²SCAN's by 0.28. Differences within a host missed by 0.14 eV, which is 90% of their mean size, though those over 0.2 eV had the right sign in 93% of pairs. The only three in oxides (Ga₂O₃ and ZnO) were all about 0.4 eV too shallow (34 to 71% of their depth). HSE06's gaps of GaN and AlN are 8% too narrow, and the other hybrids' 5 to 16% too wide. Oxides' gaps may be further off.", "relaxation_energies": "Missed. 20 were too large by 0.17 eV on average (53% of the measured mean), as an offset and not a factor, and the other hybrids' were larger still. In GaN about 0.07 eV of that comes from how the measured ones are defined. Changes within a host were good to 28%, and those over 0.1 eV had the right sign in 96% of pairs. Ten phonon energies were 37% too low, largely as they leave out the ions beyond the cell.", "light": "Missed. All 16 energies were too low, by 0.45 eV on average (17%; DD-r²SCAN's missed by 12% and HISS's by 11%) and by up to 1.3 in ZnO, though changes over 0.2 eV within a host all had the right sign. Ten widths in GaN were within 11% on average, but their order was unreliable.", "cross_sections": "Missed badly. 30 of 44 got a value. The 16 that release under three times their relaxation energy were off by a median factor of 10, and by up to 10⁵. The other 14 were off by a median factor of about 6,000, and by up to 10¹⁰ or more, nearly all too low, as were all 7 at attractive centres.", "barriers": "Missed. The cross-sections' own had a value for only 11, which missed by 0.02 eV on average, or as much as their size. Of the 16 classical barriers on the curves, 8 were under 0.1 eV, and the rest were 0.12 to 2.3 eV. So a high barrier or a small cross-section here doesn't show that the real capture is slow."}, "known_error": "A random sample, of 69 levels of 25 defects, was repeated in HSE06 in a cell about twice as large, at one k-point. In gaps over 2 eV the levels moved by 0.3% of the gap on average, the relaxation energies by 1.5% of their mean and the barriers by 5% of theirs. In narrower gaps those were 1.3%, 7% and 27%, the last mostly in a few cases. Cross-sections typically moved under twofold, but at worst by over 10⁵ (in Ge). By the later, fuller set of those repeats, about one in nine distances between the minima, and one in seven Huang–Rhys factors, moved by 10% or more. Searching 26 crossings in all coordinates changed their barriers by about 20% of their mean, and lowered 5 by over 0.1 eV. In a small cell, VASP's HSE06 repeated 172 sums of the two relaxation energies to 0.3% of their mean in the wider gaps, and to 0.5% in the narrower. In one more it ended in another electronic state, and was 55% higher. A barrier that rests on an extended curve is rough. Searching 61 defects again, with three times the random moves, found a lower state at 7 of their 183 stable charges (4%).", "definitions": "Q is the mass-weighted distance along the straight line from the higher charge's minimum (x = 0) to the lower's (x = 1). A charge's relaxation energy is its energy at the other's structure above its own minimum. Its phonon energy is from the cell's curvature along Q about that minimum, and its Huang–Rhys factor counts the phonons in its relaxation. A barrier on the curves is the least classical energy at which the two states meet, with the carrier at its band's edge. Tunnelling or a crossing off the line can make a real activation energy far lower, and a repulsive centre's field adds to it. Marcus's is (released − λ)²/4λ, for the mean relaxation energy λ, where the two are within twofold. A capture is inverted if it releases more than the final charge's relaxation energy. Light's energies are vertical ones, between the level and that band's edge. They're given where they lie in the gap and both charges keep the carrier on the defect, and don't show that it glows. A width is at half height, for a Gaussian. It takes one vibration along the line for all those in the cell, and so is narrower than they would give wherever soft and stiff ones both take part. A cross-section is for direct capture by many phonons alone, into one final structure, and is the coefficient over √(3kT/m), with the density-of-states mass. It leaves out capture through excited or hydrogen-like states, other vibrations, Auger capture and light, so a real one can be far larger. The carrier is taken to be in its band, though many oxides trap holes by themselves. A host's atom between the sites, with an empty site beside it, has sometimes just swung aside by about 1 Å, with its bonds whole. A small v is a vacancy.", "notes_with_values_in_HSE06_unless_they_name_another_method": ["Some of these results are doubtful; see the notes after them."], "band_gap_eV": {"HSE06": 2.54, "DD-r²SCAN": 3.35, "HISS": 3.46, "r²SCAN": 1.26}, "level_above_valence_band_eV": {"HSE06": 1.49, "DD-r²SCAN": 1.86, "HISS": 1.92, "r²SCAN": 0.85}, "distance_between_the_minima_u½Å": {"HSE06": 3.16, "DD-r²SCAN": 3.33, "HISS": 3.37, "r²SCAN": 2.44}, "longest_move_of_an_atom_Å": {"HSE06": 0.34, "DD-r²SCAN": 0.33, "HISS": 0.29, "r²SCAN": 0.28}, "part_of_each_relaxation_energy_from_ions_beyond_the_cell_eV": 0.21, "states": [{"charge": -1, "net_spin_μB": 1, "structure_in_HSE06": "One S lies 0.46 Å from a 4-fold site of O, with 3 Zn at 2.30 to 2.31 Å. A 4-fold site of Zn is empty, 1.51 Å from the S.", "relaxation_energy_eV": {"HSE06": 0.58, "DD-r²SCAN": 0.64, "HISS": 0.77, "r²SCAN": 0.38}, "phonon_energy_meV": {"HSE06": 20, "DD-r²SCAN": 20, "HISS": 21, "r²SCAN": 17}, "Huang_Rhys_factor": {"HSE06": 22.0, "DD-r²SCAN": 25.0, "HISS": 29.0, "r²SCAN": 13.0}}, {"charge": -2, "net_spin_μB": 0, "structure_in_HSE06": "One S lies 0.51 Å from a 4-fold site of O, with 3 Zn at 2.24 to 2.25 Å. A 4-fold site of Zn is empty, 1.46 Å from the S.", "relaxation_energy_eV": {"HSE06": 0.68, "DD-r²SCAN": 0.75, "HISS": 0.83, "r²SCAN": 0.45}, "phonon_energy_meV": {"HSE06": 20, "DD-r²SCAN": 21, "HISS": 22, "r²SCAN": 19}, "Huang_Rhys_factor": {"HSE06": 26.0, "DD-r²SCAN": 29.0, "HISS": 32.0, "r²SCAN": 16.0}}], "electron_capture": {"reaction": "S_O–v_Zn(-1) + e⁻ → S_O–v_Zn(-2)", "centre": "repulsive", "energy_released_eV": {"HSE06": 1.05, "DD-r²SCAN": 1.49, "HISS": 1.54, "r²SCAN": 0.41}, "barrier_on_the_curves_eV": {"HSE06": 0.05, "r²SCAN": 0.0}, "Marcus's_barrier_eV": {"HSE06": 0.07, "DD-r²SCAN": 0.23, "HISS": 0.17, "r²SCAN": 0.0}, "emitted_light_eV": {"HSE06": 0.38, "DD-r²SCAN": 0.74, "HISS": 0.71}, "its_width_at_0_K_eV": {"DD-r²SCAN": 0.38, "HISS": 0.39}, "absorbed_light_that_frees_the_carrier_eV": {"HSE06": 1.63, "DD-r²SCAN": 2.12, "HISS": 2.31, "r²SCAN": 0.79}, "doubts_on_the_cross_section": "With the coupling at S_O–v_Zn(-1) instead, HSE06 gives 9.2e-20 cm².", "direct_multiphonon_cross_section_at_300_K_cm²": {"HSE06": 3.2e-18, "DD-r²SCAN": 1.1e-19, "HISS": 2.2e-19, "r²SCAN": 7.9e-18}, "its_range_among_the_hybrids_in_decades": 1.5, "in_HSE06": {"coupling_eV_per_u½Å": 0.0072, "coupling_taken_at": "S_O–v_Zn(-2)", "Sommerfeld_factor_at_300_K": 0.017, "coefficient_at_300_K_cm³_per_s": 7.5e-11, "cross_section_cm²": {"150 K": 6e-19, "450 K": 7e-18}, "its_activation_energy_near_300_K_eV": 0.06}}, "hole_capture": {"reaction": "S_O–v_Zn(-2) + h⁺ → S_O–v_Zn(-1)", "centre": "attractive", "energy_released_eV": {"HSE06": 1.49, "DD-r²SCAN": 1.86, "HISS": 1.92, "r²SCAN": 0.85}, "barrier_rests_on_an_extended_curve_in": "DD-r²SCAN, HISS and r²SCAN", "Marcus's_barrier_eV": {"HSE06": 0.3, "DD-r²SCAN": 0.49, "HISS": 0.39, "r²SCAN": 0.11}, "emitted_light_eV": {"HSE06": 0.91, "DD-r²SCAN": 1.23, "HISS": 1.15, "r²SCAN": 0.46}, "its_width_at_0_K_eV": {"HSE06": 0.33, "DD-r²SCAN": 0.33, "HISS": 0.36, "r²SCAN": 0.3}, "absorbed_light_that_frees_the_carrier_eV": {"HSE06": 2.17, "DD-r²SCAN": 2.61, "HISS": 2.76}, "doubts_on_the_cross_section": "An attractive centre often captures much faster through its hydrogen-like states.", "direct_multiphonon_cross_section_at_300_K_cm²": {"HSE06": 6.5e-18, "DD-r²SCAN": 7e-21, "HISS": 1e-18, "r²SCAN": 5.2e-15}, "its_range_among_the_hybrids_in_decades": 3.0, "in_HSE06": {"coupling_eV_per_u½Å": 0.016, "coupling_taken_at": "S_O–v_Zn(-1)", "Sommerfeld_factor_at_300_K": 30.0, "coefficient_at_300_K_cm³_per_s": 5.8e-11, "cross_section_cm²": {"150 K": 3.3e-18, "450 K": 1.8e-17}, "its_activation_energy_near_300_K_eV": 0.05}}, "agreement_between_methods": {"the_level_lies": {"in the gap's upper half": "HSE06, DD-r²SCAN, HISS and r²SCAN"}, "the_lower_barrier_on_the_curves_is": {"the electron's": "HSE06, DD-r²SCAN, HISS and r²SCAN"}, "the_electron's_capture_is": {"inverted": "HSE06, DD-r²SCAN and HISS", "not inverted": "r²SCAN"}, "the_hole's_capture_is": {"inverted": "HSE06, DD-r²SCAN, HISS and r²SCAN"}, "range_of_λ_among_the_hybrids_as_percent_of_its_mean": 24}, "atoms_in_HSE06": {"orbital_that_takes_the_carrier": "By Löwdin's projections at x = 0.5 and one k-point, which can make like atoms differ, it has 47% on S1 (mostly p), 12% on O1 (mostly p), 11% on O2 (mostly p) and 6% on O3 (mostly p), and 3% on the half of the atoms that is furthest from the defect.", "bonds_and_near_distances_that_change_most_Å_from_-1_to_-2": ["O3–O1 3.530 → 3.924", "O2–O3 3.541 → 3.923", "O3–S1 3.021 → 3.281", "Zn5–O6 2.020 → 2.112", "Zn2–S1 2.305 → 2.241", "Zn1–S1 2.301 → 2.241", "Zn3–S1 2.308 → 2.255", "Zn4–O5 2.014 → 2.058", "O4–Zn3 1.943 → 1.985"], "shortest_distances_between_a_vacancy's_neighbours_Å": ["O–S 2.98 → 3.14 (3.24 in the perfect crystal)", "O–S 3.00 → 3.14 (3.24 in the perfect crystal)", "O–S 3.02 → 3.28 (3.21 in the perfect crystal)", "O–O 3.50 → 3.73 (3.24 in the perfect crystal)", "O–O 3.53 → 3.92 (3.21 in the perfect crystal)", "O–O 3.54 → 3.92 (3.21 in the perfect crystal)"], "columns": "atom | place at x = 0, in Å from the defect's middle | move to x = 1, in Å | moments at x = 0 and 1, in μB | Bader charges likewise", "nearest_atoms": ["S1 | 0.00 0.71 -0.24 | 0.00 -0.03 0.06 | 0.53 0.00 | -0.61 -0.94", "O1 | -1.74 -1.70 -0.45 | -0.12 -0.12 -0.03 | 0.10 0.00 | -1.24 -1.30", "O2 | 1.75 -1.71 -0.46 | 0.11 -0.11 -0.03 | 0.08 0.00 | -1.25 -1.29", "O3 | 0.00 -0.68 2.44 | 0.00 -0.04 0.34 | 0.08 0.00 | -1.26 -1.31", "Zn1 | -1.76 2.08 0.34 | 0.08 0.01 -0.04 | 0.03 0.00 | 1.22 1.18", "Zn2 | 1.76 2.08 0.35 | -0.08 0.01 -0.05 | 0.03 0.00 | 1.22 1.18", "Zn3 | 0.00 1.05 -2.52 | 0.00 0.04 0.12 | 0.03 0.00 | 1.22 1.19", "Zn4 | 0.00 1.18 2.84 | 0.00 0.01 -0.04 | 0.00 0.00 | 1.31 1.31", "O4 | 0.00 -0.79 -3.13 | 0.00 0.03 0.02 | 0.00 0.00 | -1.30 -1.30", "O5 | 0.00 1.19 4.85 | 0.00 0.05 0.00 | 0.00 0.00 | -1.31 -1.32", "Zn5 | 0.00 -0.71 5.36 | 0.00 0.00 -0.15 | 0.00 0.00 | 1.31 1.32", "O6 | 0.00 -0.72 7.38 | 0.00 0.00 -0.06 | 0.00 0.00 | -1.31 -1.31"]}, "curves_in_HSE06": {"columns": "x | Q in u½Å | the cell's energy in eV above its own minimum, of S_O–v_Zn(-1) | of S_O–v_Zn(-2). Brackets mark a point that the curve leaves out, as one charge's electrons are changing their state there or before it, and a dash one that wasn't obtained.", "points": ["-1.99 | -6.29 | 2.616 | (4.848)", "-1.52 | -4.80 | 1.423 | 3.351", "-1.05 | -3.32 | 0.631 | 2.139", "-0.58 | -1.82 | 0.173 | 1.208", "0.00 | 0.00 | 0.000 | 0.469", "0.25 | 0.79 | 0.027 | 0.262", "0.50 | 1.58 | 0.103 | 0.117", "0.75 | 2.37 | 0.218 | 0.030", "1.00 | 3.16 | 0.370 | 0.000", "1.55 | 4.89 | 0.846 | 0.168", "2.00 | 6.32 | (1.526) | 0.696", "2.32 | 7.32 | (2.270) | 1.508", "2.58 | 8.16 | – | 2.720"]}, "host_crystal": {"primitive_cell_Å": ["3.2354 0.0000 0.0000", "-1.6177 2.8020 0.0000", "0.0000 0.0000 5.2115"], "supercell_matrix": [[2, 4, -1], [1, -3, -1], [-4, -3, -1]], "nearest_image_Å": 12.4, "means_over_directions_in_r²SCAN": {"optical_permittivity": 4.36, "static_permittivity": 9.08, "mean_longitudinal_optical_phonon_meV": 70}, "masses_of_one_band_and_valley_in_HSE06": {"electron": {"density_of_states": 0.25, "harmonic_mean": 0.25}, "hole": {"density_of_states": 1.7, "harmonic_mean": 0.7}}}, "notes_on_the_results": {"notes_with_values_in_HSE06_unless_they_name_another_method": ["S_O–v_Zn(-1) is never the lowest charge (a negative U), by at least 0.20 eV: 0 and -2 are equal at 1.69 eV from the valence band's edge."]}, "run_times": ["HSE06 relaxation and search for lower electronic states in our DFT code, 3 runs (139 atoms): 21 to 28 s each on one H100.", "HSE06 in our DFT code: both charges' relaxations, the points of both curves, and the searches for lower electronic states (139 atoms): 158 s on one H100.", "HSE06 relaxation of the perfect supercell, and band edges in the primitive cell, in our DFT code (140 atoms): 13 s on one H200.", "HSE06 electron–phonon couplings with the band edges in our DFT code (139 atoms): 119 s on one H100.", "DD-r²SCAN in our DFT code: both charges' relaxations, the points of both curves, and the searches for lower electronic states (139 atoms): 212 s on one H100.", "DD-r²SCAN relaxation of the perfect supercell, and band edges in the primitive cell, in our DFT code (140 atoms): 17 s on one H200.", "HISS in our DFT code: both charges' relaxations, the points of both curves, and the searches for lower electronic states (139 atoms): 236 s on one H100.", "HISS relaxation of the perfect supercell, and band edges in the primitive cell, in our DFT code (140 atoms): 26 s on one H200.", "r²SCAN in our DFT code: both charges' relaxations, the points of both curves, and the searches for lower electronic states (139 atoms): 669 s on 32 vCPUs (AMD EPYC 9755).", "r²SCAN relaxation of the perfect supercell, and band edges in the primitive cell, in our DFT code (140 atoms): 12 s on 32 vCPUs (AMD EPYC)."]}